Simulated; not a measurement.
{"formula": "Cu2ScGaO4", "space_group": "P-3m1", "property": "point defect", "of": {"defect": "F on O's site", "site": ["O", "2d", "1/3", "2/3", 0.0937]}, "method": {"name": "r²SCAN supercell at one k-point, searched from several starting structures in PBEsol, corrected for its size, and set against HSE06's band edges", "program": "VASP 6.6.1, with our DFT code for the band edges and the permittivity, and pydefect 0.10.1 for the correction"}, "notes": ["Charges from +1 to −1 were calculated, in a supercell of 96 atoms whose images lie 10.7 Å apart. There, at one mean-value k-point, away from Γ, VASP relaxed eleven defect structures with PBEsol, and then, with r²SCAN, the best at each charge that the defect held. A relaxation stops, often at its first step in the second functional, once it is predicted to gain under 4 meV more in the first or 8 meV in the second, and that gain is counted. One that runs out of steps may have up to 50 meV left. The size correction (after Kumagai and Oba) uses a static permittivity of 7.4 to 13.1 by axis. Of two sites it is on the one that is lowest at a charge of +1, by 0.26 eV in PBEsol. Its other charges were started only there, and on another site its levels may differ.", "F₂ and O₂ are taken as no richer than at 1000 K and 1 bar, and all else is at 0 K.", "The remaining notes are on the crystal's structure and ground state.", "r²SCAN binds monovalent Cu in oxides too weakly against divalent Cu and the metal, by about 0.1 eV for each Cu atom in our test against measurement. So it makes Cu₂O unstable against CuO and Cu, though the real one is stable.", "r²SCAN puts Cu's and Ag's filled d levels too high, so such a compound's gap is typically 0.8 to 1.5 eV too narrow, and can close."], "caution": "Some of these results are doubtful; see the notes after them.", "structure": {"cell": {"a": 3.092, "c": 11.411}, "sites": [["Cu", "2d", "1/3", "2/3", 0.2538], ["Sc", "1a", 0, 0, 0], ["Ga", "1b", 0, 0, 0.5], ["O", "2d", "1/3", "2/3", 0.0937], ["O", "2d", "1/3", "2/3", 0.4154]], "relaxed_in": "r²SCAN", "starting_structure": "a calculated one from the Open Quantum Materials Database"}, "values": {"host_band_gap_eV": 2.52, "stable_charges": [1, 0], "transition_levels": [{"charges": "+1/0", "above_valence_band_eV": 2.46, "below_conduction_band_eV": 0.06, "kind": "shallow donor"}], "formation_energy_with_fermi_level_at_valence_band_top_eV": {"+1": 0.48, "0": 2.94}, "formation_energy_with_fermi_level_in_mid_gap_eV": 1.74, "growth_for_these_energies": {"favours_the_defect": "most", "chemical_potentials_from_elements_at_0_K_eV": {"F": -3.36, "O": -1.54}, "in_equilibrium_with": ["the phases into which the crystal would decompose, in its place", "elemental Cu", "solid CuO from the Materials Project", "solid Sc₂O₃ from the Materials Project", "solid ScOF from the Materials Project"]}}, "ground_state": {"method": "r²SCAN", "program": "our DFT code", "energy_above_hull_meV_per_atom": 38, "magnetic_order": "none"}, "notes_on_the_results": {"notes": ["Aligned by the mean electrostatic potential, HSE06's valence-band top lies 0.76 eV below r²SCAN's, and its conduction-band bottom 0.35 eV above r²SCAN's, whose gap is 1.41 eV with the supercell's settings. Unless it is said below, a deep level stays put while those edges move, so its depth changes by that edge's shift.", "The level (+1/0) is shallow: no deeper state of its electron was found by a search that began in PBEsol, and a hydrogen-like model with a calculated band mass of 0.5 free-electron masses binds it by roughly 0.058 eV.", "At a charge of +1, it has 1 Cu at 1.91 Å and 3 Sc at 2.22 Å, where O had 1 Cu at 1.83 Å and 3 Sc at 2.08 Å.", "These energies put the crystal 38 meV per atom above its competing phases of other formulas, so it is taken as level with them, which narrows the chemical potentials' range or fixes them.", "At a charge of −1 the extra electrons spread widely from each of the search's usual starting structures that settled in PBEsol, whose conduction band lies too low. So four distorted starting structures were relaxed again at a k-point where that band lies 0.72 eV higher. None gave a settled structure with those electrons localised in the gap. A DX centre isn't ruled out.", "Only the nearest neighbours are listed, so longer bonds may be left out. HSE06 often makes so wide a gap too narrow, by a few tenths of an eV or, in the widest, by over 2 eV, so levels may lie further from one edge or both than is given, and one just inside the true gap may be missed. The edges' error also passes into the formation energies of charged states, and of those with a shallow or localised carrier."], "on_the_method": {"known_error": "Twenty donors' levels were 0.15 eV from measured ones on average, but the seven deeper than 0.1 eV were 0.4 off and the worst 1.4; formation energies were 0.5 eV off for Schottky and Frenkel pairs, nearly all in halides, and a like calculation of neutral oxygen vacancies was 0.8 eV off."}}, "run_times": {"this_property": ["Our DFT code, r²SCAN single point (8 atoms, 144 k-points): 5 s on 4 vCPUs (AMD EPYC).", "Our DFT code, HSE06 single point with band energies (8 atoms, 225 k-points, bands at 3 k-points): 69 s on 16 vCPUs (AMD EPYC).", "Our DFT code, r²SCAN single point with band energies (8 atoms, 225 k-points, bands at 4 k-points): 9 s on 4 vCPUs (AMD EPYC).", "Our DFT code, r²SCAN DFPT Γ-point phonons, permittivity and Born charges with their ground state (8 atoms, 225 k-points, further k-points of its own for the field's response): 17 s on 16 vCPUs (AMD EPYC).", "pydefect, finite-size charge corrections, 10 runs: 2 to 3 s each on 4 vCPUs, summing to 25 s.", "Its runs, timed or not, include those on the perfect crystal, and any on an element, but not those behind its hull of competing phases."]}}